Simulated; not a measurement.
{"formula": "TiVCAs", "space_group": "P-3m1", "property": "electric field gradients and quadrupole couplings", "method": {"name": "r²SCAN", "program": "dft", "known_error": "In our tests on 74 crystals, 83 quadrupole couplings of various elements lay typically 10% from the measured ones, and within 25% four times in five, though small ones can be far off."}, "notes": ["The gradients are for atoms at rest. Vzz is the tensor's principal value of largest size. A coupling is the size of eQVzz/h, for the isotope's tabulated quadrupole moment Q (Stone, IAEA, INDC(NDS)-0833, 2021). A site's number counts its element's sites in the structure's order."], "caution": "Some of these results are doubtful; see the notes after them.", "values": {"sites": {"Ti": {"Vzz_1e21_V_per_m2": 0.79, "asymmetry": 0.0, "isotope": "49Ti", "quadrupole_coupling_size_MHz": 4.72, "highest_NQR_line_MHz": 1.01}, "V": {"Vzz_1e21_V_per_m2": 0.25, "asymmetry": 0.0, "isotope": "51V", "quadrupole_coupling_size_MHz": 0.318, "highest_NQR_line_MHz": 0.068}, "C1": {"Vzz_1e21_V_per_m2": 0.19, "asymmetry": 0.0}, "C2": {"Vzz_1e21_V_per_m2": 0.36, "asymmetry": 0.0}, "As": {"Vzz_1e21_V_per_m2": -9.98, "asymmetry": 0.0, "Vzz_axis": "along c", "isotope": "75As", "quadrupole_coupling_size_MHz": 75.0, "highest_NQR_line_MHz": 37.5}}}, "structure": {"cell": {"a": 3.155, "c": 11.569}, "sites": [["Ti", "2d", "1/3", "2/3", 0.0987], ["V", "2d", "1/3", "2/3", 0.4116], ["C", "1a", 0, 0, 0], ["C", "1b", 0, 0, 0.5], ["As", "2d", "1/3", "2/3", 0.7388]], "relaxed_in": "r²SCAN", "starting_structure": "a calculated one from the Open Quantum Materials Database"}, "ground_state": {"method": "r²SCAN", "program": "dft", "energy_above_hull_meV_per_atom": 0, "magnetic_order": "none"}, "notes_on_the_results": {"notes": ["By Löwdin's projections, As's p orbital along the axis of Vzz holds 1.35 electrons, and the two across it 1.20 each on average. These counts move charge from anions to cations, so they compare only between sites with like neighbours, and to about 0.03 electron. In our tests an imbalance of under 0.2 electron followed the gradient poorly.", "At Ti, V, C1 and C2, a coarser mesh of k-points may change the gradient by up to a quarter, or by 0.04 × 10²¹ V/m² where it is small."]}, "run_times": {"this_property": ["r²SCAN single point with electric field gradients, 2 runs (8 atoms): 10 s (2,178 k-points) and 14 s (4,725 k-points) on 16 vCPUs (AMD EPYC).", "r²SCAN single point (8 atoms, 1,215 k-points): 18 s on 4 vCPUs (AMD EPYC).", "Together these used 7.6 vCPU-minutes."]}}